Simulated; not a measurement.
{"formula": "FeRhPt2", "space_group": "P4/mmm", "property": "optical response and colour of a metal", "method": {"name": "r²SCAN", "program": "dft", "known_error": "In our tests on 21 metals, its reflectance near 633 nm missed the measured one by 4 percentage points in the median, but by 19 to 28 in copper, TiN and AuAl₂, and in an earlier test by 38 in VN."}, "notes": ["The spectrum is that of independent particles, without local fields or spin–orbit coupling. The free electrons' damping isn't calculated, but taken as 0.1 eV. The transitions between bands are smeared by 0.1 eV, and their lifetimes, which would smooth peaks and dips, are left out.", "A reflectance is a flat surface's at normal incidence, and the colour is that of its mirror reflection in daylight. They and ε are means over polarisations. The film is free-standing and has that mean ε, and the sunlight is AM1.5G. The sphere is far smaller than the wavelength, and a value for a range is a mean over photon energy.", "These are the figures of the magnetic order that is given, and can change much with that order. The plasma energy and colour can be far off if the moments are false.", "The lowest plasmon is taken as the first energy at which ε₁ rises through zero with an ε₂ under 2, or under 5 if that zero is sharp.", "The remaining notes are on the crystal's structure and ground state.", "r²SCAN can give a metal moments that are too large, or that the real one lacks, and can choose the wrong order."], "values": {"unscreened_plasma_energy_of_free_electrons_eV": 5.97, "least_unscreened_plasma_energy_over_polarisations_eV": 5.75, "polarisation_of_plasmon_and_onset": "none, as they are those of the mean ε", "lowest_plasmon_eV": null, "interband_onset_eV": null, "reflectance_percent": {"450 nm": 70, "550 nm": 70, "633 nm": 68, "650 nm": 68}, "permittivity_at_633_nm": {"ε1": -10, "ε2": 38}, "interband_ε2": {"0.5 eV": 50, "0.75 eV": 55, "1 eV": 51, "1.25 eV": 53, "1.5 eV": 44, "2 eV": 37, "3 eV": 16, "5 eV": 5.8}, "plasmonic_quality_−ε1/ε2_at_633_nm": 0.27, "colour_CIELAB": {"L*": 87, "a*": -1, "b*": -1, "C*": 2}, "sunlight_absorbed_by_an_opaque_piece_percent": 30, "daylight_through_a_10_nm_film_percent": 11, "width_of_hyperbolic_range_eV": 0.0, "absorption_of_a_small_sphere_in_water_um2_per_um3": {"400 to 700 nm": 9.0, "700 to 1350 nm": 3.0}, "mean_interband_ε2_from_800_to_2500_nm": 51}, "structure": {"cell": {"a": 3.828, "c": 3.899}, "sites": [["Fe", "1a", 0, 0, 0], ["Rh", "1c", 0.5, 0.5, 0], ["Pt", "2e", 0, 0.5, 0.5]], "relaxed_in": "r²SCAN", "starting_structure": "a calculated one from the Open Quantum Materials Database"}, "ground_state": {"method": "r²SCAN", "program": "dft", "energy_above_hull_meV_per_atom": 0, "magnetic_order": "ferromagnetic"}, "notes_on_the_results": {"notes": ["The free electrons' plasma energy is 5.97 eV (6.1 across c and 5.8 along c). The mean ε₁ first rises through zero at 7.67 eV, but with an ε₂ of 3.4 that is too damped to count as a plasmon. With such a loss a zero counts only if its width is under a fifth of its energy, and this one's width is more than that energy. The mean ε has no plasmon up to 24 eV.", "The mean ε₂ of the transitions between bands is already over 1 at 0.3 eV, the lowest energy that is looked at, so no onset is given.", "At 633 nm, depending on the polarisation, it reflects 69% across c and 66% along c, a contrast of 3 points.", "The absorption of a small sphere of it in water has no strong, clear peak between 0.5 and 5 eV, but rises to 91 μm² per μm³ by 5 eV. The sphere's plasmon needs ε₁ near −3.5 and a small ε₂.", "From 7.60 eV to 7.83 eV, ε₁ is negative for one polarisation and positive for another, and that is the widest of several such stretches. But to count as hyperbolic it has to be larger in size than ε₂ in both, and no such range is 0.05 eV wide. Within that stretch it comes nearest at 7.64 eV, where ε is −0.06 + 3.4i across c and 0.08 + 3.3i along c."]}, "run_times": {"this_property": ["r²SCAN single point with independent-particle optics (4 atoms, 3,456 k-points, 77 bands, k·p interpolation between the k-points, spin-polarised): 3.0 min on 4 vCPUs (AMD EPYC)."]}}